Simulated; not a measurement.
{"property": "capture of carriers at a defect's level", "host": "rhombohedral LaAlO₃", "formula": "LaAlO3", "space_group": "R-3c", "defect": "Zn on a site of Al", "symbol": "Zn_Al", "level": "(0/-1)", "series": ["Capture at the levels of Zn_Al in rhombohedral LaAlO₃", "Capture at the (0/-1) level of Zn_Al in rhombohedral LaAlO₃, alone and with a neighbouring defect", "Capture at the (0/-1) level of defects on a site of Al in rhombohedral LaAlO₃", "Capture at the (0/-1) level of Zn on a cation's site, in several hosts"], "method": "Every value is calculated by DFT, and not measured, in our plane-wave PAW DFT code. Each is under its method's name: the screened hybrid HSE06; DD-r²SCAN, which is r²SCAN with a share of 1/ε∞ = 0.226 of unscreened exact exchange; the middle-range hybrid HISS; or plain r²SCAN, whose gap is too narrow. The cell has 160 sites, on r²SCAN's lattice, with one mean-value k-point and smooth cutoffs centred on 510 eV (HSE06 and HISS) and 540 eV (DD-r²SCAN and r²SCAN). Each charge's start came from a search of many sites, shapes and spins in r²SCAN and HSE06. HSE06 relaxed those starts. To find two states that a downhill path joins, one charge's structure is then given the other charge and relaxed. Each method relaxed both states at those spins, and followed each along the line through the minima, with closed shells kept unpolarised. Lower electronic states were searched for at both minima's structures, and not at the other points. The points take a looser SCF tolerance than the default, which moved a test's energy by under 0.2 meV. Where the carrier leaves its orbital on the defect, the difference of the two curves is extended as a straight line. Levels have Kumagai and Oba's correction (Phys. Rev. B 89, 195205), and count from that method's own band edges. The ions beyond the cell are added, as a second vibration that a point charge displaces, to the relaxation energies, Huang–Rhys factors, light, barriers and cross-sections. Cross-sections follow Alkauskas, Yan and Van de Walle (Phys. Rev. B 90, 075202), on each method's anharmonic curves. All take HSE06's electron–phonon coupling with the bands within 26 meV of the edge, uncorrected for the cell's charge, and a point charge's Sommerfeld factor at HSE06's harmonic mean mass. That analysis is by our own code. There is no spin–orbit coupling, dispersion term, vibrational entropy or narrowing of the gap by vibrations.", "lab_check": {"result": "This kind missed most of the marks that were set before it was compared with measurements. Only its levels passed. The figures are HSE06's, mostly for Si, Ge and GaN, and no gate oxide or silicon nitride was checked.", "levels": "Passed in HSE06 and DD-r²SCAN, and missed in the other two. 55 of 57 were found, and missed by 0.13 eV on average (10% of the gap), and by up to 0.67. DD-r²SCAN's missed by 0.13, HISS's by 0.18 and r²SCAN's by 0.28. Differences within a host missed by 0.14 eV, which is 90% of their mean size, though those over 0.2 eV had the right sign in 93% of pairs. The only three in oxides (Ga₂O₃ and ZnO) were all about 0.4 eV too shallow (34 to 71% of their depth). HSE06's gaps of GaN and AlN are 8% too narrow, and the other hybrids' 5 to 16% too wide. Oxides' gaps may be further off.", "relaxation_energies": "Missed. 20 were too large by 0.17 eV on average (53% of the measured mean), as an offset and not a factor, and the other hybrids' were larger still. In GaN about 0.07 eV of that comes from how the measured ones are defined. Changes within a host were good to 28%, and those over 0.1 eV had the right sign in 96% of pairs. Ten phonon energies were 37% too low, largely as they leave out the ions beyond the cell.", "light": "Missed. All 16 energies were too low, by 0.45 eV on average (17%; DD-r²SCAN's missed by 12% and HISS's by 11%) and by up to 1.3 in ZnO, though changes over 0.2 eV within a host all had the right sign. Ten widths in GaN were within 11% on average, but their order was unreliable.", "cross_sections": "Missed badly. 30 of 44 got a value. The 16 that release under three times their relaxation energy were off by a median factor of 10, and by up to 10⁵. The other 14 were off by a median factor of about 6,000, and by up to 10¹⁰ or more, nearly all too low, as were all 7 at attractive centres.", "barriers": "Missed. The cross-sections' own had a value for only 11, which missed by 0.02 eV on average, or as much as their size. Of the 16 classical barriers on the curves, 8 were under 0.1 eV, and the rest were 0.12 to 2.3 eV. So a high barrier or a small cross-section here doesn't show that the real capture is slow."}, "known_error": "A random sample, of 69 levels of 25 defects, was repeated in HSE06 in a cell about twice as large, at one k-point. In gaps over 2 eV the levels moved by 0.3% of the gap on average, the relaxation energies by 1.5% of their mean and the barriers by 5% of theirs. In narrower gaps those were 1.3%, 7% and 27%, the last mostly in a few cases. Cross-sections typically moved under twofold, but at worst by over 10⁵ (in Ge). By the later, fuller set of those repeats, about one in nine distances between the minima, and one in seven Huang–Rhys factors, moved by 10% or more. Searching 26 crossings in all coordinates changed their barriers by about 20% of their mean, and lowered 5 by over 0.1 eV. In a small cell, VASP's HSE06 repeated 172 sums of the two relaxation energies to 0.3% of their mean in the wider gaps, and to 0.5% in the narrower. In one more it ended in another electronic state, and was 55% higher. A barrier that rests on an extended curve is rough. Searching 47 defects again, with three times the random moves, found a state that was over 0.1 eV lower at 5 of their 154 stable charges (3%), all in oxides.", "definitions": "Q is the mass-weighted distance along the straight line from the higher charge's minimum (x = 0) to the lower's (x = 1). A charge's relaxation energy is its energy at the other's structure above its own minimum. Its phonon energy is from the cell's curvature along Q about that minimum, and its Huang–Rhys factor counts the phonons in its relaxation. A barrier on the curves is the least classical energy at which the two states meet, with the carrier at its band's edge. Tunnelling or a crossing off the line can make a real activation energy far lower, and a repulsive centre's field adds to it. Marcus's is (released − λ)²/4λ, for the mean relaxation energy λ, where the two are within twofold. A capture is inverted if it releases more than the final charge's relaxation energy. Light's energies are vertical ones, between the level and that band's edge. They're given where they lie in the gap and both charges keep the carrier on the defect, and don't show that it glows. A width is at half height, for a Gaussian. It takes one vibration along the line for all those in the cell, and so is narrower than they would give wherever soft and stiff ones both take part. A cross-section is for direct capture by many phonons alone, into one final structure, and is the coefficient over √(3kT/m), with the density-of-states mass. It leaves out capture through excited or hydrogen-like states, other vibrations, Auger capture and light, so a real one can be far larger. The carrier is taken to be in its band, though many oxides trap holes by themselves. A host's atom between the sites, with an empty site beside it, has sometimes just swung aside by about 1 Å, with its bonds whole. A small v is a vacancy.", "notes_with_values_in_HSE06_unless_they_name_another_method": ["Some of these results are doubtful; see the notes after them."], "band_gap_eV": {"HSE06": 5.47, "DD-r²SCAN": 6.24, "HISS": 6.16, "r²SCAN": 4.39}, "level_above_valence_band_eV": {"HSE06": 0.46, "DD-r²SCAN": 0.86, "HISS": 0.79, "r²SCAN": 0.26}, "distance_between_the_minima_u½Å": {"HSE06": 2.46, "DD-r²SCAN": 2.73, "HISS": 2.9, "r²SCAN": 1.47}, "longest_move_of_an_atom_Å": {"HSE06": 0.2, "DD-r²SCAN": 0.23, "HISS": 0.24, "r²SCAN": 0.07}, "part_of_each_relaxation_energy_from_ions_beyond_the_cell_eV": 0.33, "states": [{"charge": 0, "net_spin_μB": 1, "structure_in_HSE06": "One Zn lies on a 6-fold site of Al, with 6 O at 2.00 to 2.10 Å.", "relaxation_is_a_rough_one_from_an_extended_curve_in": "HSE06 and r²SCAN", "relaxation_energy_eV": {"HSE06": 0.67, "DD-r²SCAN": 0.71, "HISS": 0.88, "r²SCAN": 0.5}, "phonon_energy_meV": {"HSE06": 26, "DD-r²SCAN": 27, "HISS": 29, "r²SCAN": 26}, "Huang_Rhys_factor": {"HSE06": 17.0, "DD-r²SCAN": 18.0, "HISS": 23.0, "r²SCAN": 11.0}}, {"charge": -1, "net_spin_μB": 0, "structure_in_HSE06": "One Zn lies on a 6-fold site of Al, with 6 O at 2.03 Å.", "relaxation_energy_eV": {"HSE06": 1.15, "DD-r²SCAN": 1.29, "HISS": 1.47, "r²SCAN": 0.6}, "phonon_energy_meV": {"HSE06": 34, "DD-r²SCAN": 33, "HISS": 34, "r²SCAN": 33}, "Huang_Rhys_factor": {"HSE06": 29.0, "DD-r²SCAN": 34.0, "HISS": 38.0, "r²SCAN": 13.0}}], "electron_capture": {"reaction": "Zn_Al(0) + e⁻ → Zn_Al(-1)", "centre": "neutral", "energy_released_eV": {"HSE06": 5.0, "DD-r²SCAN": 5.39, "HISS": 5.37, "r²SCAN": 4.12}, "barrier_on_the_curves_eV": {"r²SCAN": "over 2.5"}, "Marcus's_barrier_eV": {"HSE06": "over 2.5", "DD-r²SCAN": "over 2.5", "HISS": "over 2.5", "r²SCAN": "over 2.5"}, "emitted_light_eV": {"HSE06": 3.85, "DD-r²SCAN": 4.09, "HISS": 3.9, "r²SCAN": 3.52}, "its_width_at_0_K_eV": {"HSE06": 0.58, "DD-r²SCAN": 0.6, "HISS": 0.63, "r²SCAN": 0.45}, "absorbed_light_that_frees_the_carrier_eV": {"DD-r²SCAN": 6.1}, "doubts_on_the_cross_section": "In HSE06 the capture releases over three times its relaxation energy, where one vibration gives far too little, and other routes usually take over.", "direct_multiphonon_cross_section_at_300_K_cm²": {"HSE06": "under 1e-24", "DD-r²SCAN": "under 1e-24", "HISS": "under 1e-24", "r²SCAN": "under 1e-24"}, "in_HSE06": {"coupling_eV_per_u½Å": 0.02, "coupling_taken_at": "Zn_Al(0)", "Sommerfeld_factor_at_300_K": 1.0}}, "hole_capture": {"reaction": "Zn_Al(-1) + h⁺ → Zn_Al(0)", "centre": "attractive", "energy_released_eV": {"HSE06": 0.46, "DD-r²SCAN": 0.86, "HISS": 0.79, "r²SCAN": 0.26}, "barrier_rests_on_an_extended_curve_in": "HSE06, DD-r²SCAN, HISS and r²SCAN", "barrier_on_the_curves_eV": {"HSE06": 0.02, "DD-r²SCAN": 0.0, "HISS": 0.02, "r²SCAN": 0.03}, "Marcus's_barrier_eV": {"HSE06": 0.06, "DD-r²SCAN": 0.01, "HISS": 0.03, "r²SCAN": 0.04}, "emitted_light_eV": {"DD-r²SCAN": 0.15}, "absorbed_light_that_frees_the_carrier_eV": {"HSE06": 1.62, "DD-r²SCAN": 2.15, "HISS": 2.26, "r²SCAN": 0.87}, "doubts_on_the_cross_section": "A value over 1.6e-14 cm² passes what s-wave scattering allows at 300 K, so it only shows that the capture is very fast.", "direct_multiphonon_cross_section_at_300_K_cm²": {"HSE06": 1.1e-14, "DD-r²SCAN": 2.3e-14, "HISS": 1.4e-14, "r²SCAN": 2.8e-15}, "its_range_among_the_hybrids_in_decades": 0.3, "in_HSE06": {"coupling_eV_per_u½Å": 0.0097, "coupling_taken_at": "Zn_Al(0)", "Sommerfeld_factor_at_300_K": 7.6, "coefficient_at_300_K_cm³_per_s": 7.7e-08, "cross_section_cm²": {"150 K": 2.2e-14, "450 K": 6.9e-15}, "its_activation_energy_near_300_K_eV": -0.03}}, "agreement_between_methods": {"the_level_lies": {"in the gap's lower half": "HSE06, DD-r²SCAN, HISS and r²SCAN"}, "the_lower_barrier_on_the_curves_is": {"the hole's": "HSE06, DD-r²SCAN, HISS and r²SCAN"}, "the_electron's_capture_is": {"inverted": "HSE06, DD-r²SCAN, HISS and r²SCAN"}, "the_hole's_capture_is": {"not inverted": "HSE06, HISS and r²SCAN", "inverted": "DD-r²SCAN"}, "range_of_λ_among_the_hybrids_as_percent_of_its_mean": 26}, "atoms_in_HSE06": {"orbital_that_takes_the_carrier": "By Löwdin's projections at x = 0.5 and one k-point, which can make like atoms differ, it has 32% on O6 (mostly p), 21% on O7 (mostly p) and 6% on Zn1 (mostly d), and 10% on the half of the atoms that is furthest from the defect.", "bonds_and_near_distances_that_change_most_Å_from_0_to_-1": ["O6–O7 2.34 → 2.63", "La8–O6 2.939 → 2.703", "O6–La6 3.090 → 2.916", "O7–La9 2.750 → 2.631", "La7–O8 2.769 → 2.886", "O7–La10 2.560 → 2.453", "La5–O6 2.545 → 2.626"], "columns": "atom | place at x = 0, in Å from the defect's middle | move to x = 1, in Å | moments at x = 0 and 1, in μB | Bader charges likewise", "nearest_atoms": ["Zn1 | 0.00 0.00 0.00 | -0.02 0.00 0.00 | 0.05 0.00 | 1.40 1.38", "O1 | 1.25 1.01 -1.19 | 0.02 0.01 0.01 | 0.01 0.00 | -1.50 -1.51", "O2 | 0.19 -1.68 -1.09 | 0.03 0.01 -0.04 | 0.03 0.00 | -1.49 -1.51", "O3 | -0.27 1.63 1.15 | 0.02 0.03 -0.01 | 0.02 0.00 | -1.49 -1.51", "O4 | -1.61 0.54 -1.08 | 0.03 0.05 -0.07 | 0.03 0.00 | -1.48 -1.50", "O5 | 1.56 -0.60 1.13 | -0.01 -0.01 0.02 | 0.01 0.00 | -1.50 -1.50", "O6 | -1.20 -1.09 1.34 | -0.11 0.07 -0.15 | 0.44 0.00 | -1.19 -1.51", "La1 | -0.01 -0.01 -3.25 | 0.00 0.01 0.01 | 0.00 0.00 | 2.19 2.19", "La2 | 2.66 -1.55 -1.08 | -0.01 0.00 0.00 | 0.00 0.00 | 2.19 2.19", "La3 | 2.67 1.54 1.08 | -0.01 0.00 -0.01 | 0.00 0.00 | 2.19 2.19", "La4 | -0.02 3.09 -1.08 | 0.00 -0.01 0.00 | 0.00 0.00 | 2.19 2.19", "La5 | 0.01 0.02 3.28 | -0.03 -0.02 -0.05 | 0.00 0.00 | 2.20 2.19", "La6 | -2.71 1.59 1.09 | 0.02 -0.05 -0.01 | 0.00 0.00 | 2.19 2.19", "La7 | 0.05 -3.17 1.05 | -0.06 0.08 0.03 | 0.00 0.00 | 2.20 2.19", "La8 | -2.72 -1.59 -1.13 | 0.03 0.04 0.05 | 0.00 0.00 | 2.19 2.19", "O7 | -1.45 -2.46 3.22 | -0.05 -0.07 0.11 | 0.31 0.00 | -1.37 -1.59", "O8 | 1.43 -5.57 1.11 | 0.01 -0.01 0.00 | 0.00 0.00 | -1.59 -1.60", "La9 | -2.70 -1.53 5.48 | 0.01 -0.02 -0.02 | 0.00 0.00 | 2.19 2.19", "La10 | -2.72 -4.68 3.26 | 0.01 0.02 0.02 | 0.01 0.00 | 2.19 2.19", "O9 | -1.28 -3.98 5.42 | 0.04 -0.06 0.09 | 0.04 0.00 | -1.58 -1.59"]}, "curves_in_HSE06": {"columns": "x | Q in u½Å | the cell's energy in eV above its own minimum, of Zn_Al(0) | of Zn_Al(-1). Brackets mark a point that the curve leaves out, as one charge's electrons are changing their state there or before it, and a dash one that wasn't obtained.", "points": ["-1.94 | -4.79 | 2.629 | 7.611", "-1.48 | -3.64 | 1.423 | 5.301", "-1.01 | -2.49 | 0.623 | 3.426", "-0.56 | -1.37 | 0.177 | 2.028", "0.00 | 0.00 | 0.000 | 0.827", "0.25 | 0.62 | 0.029 | 0.464", "0.50 | 1.23 | 0.106 | 0.206", "0.75 | 1.85 | 0.201 | 0.051", "1.00 | 2.46 | (0.278) | 0.000", "1.41 | 3.48 | (0.470) | 0.141", "1.85 | 4.56 | – | 0.605", "2.29 | 5.63 | – | 1.408", "2.73 | 6.74 | – | 2.613"]}, "host_crystal": {"primitive_cell_Å": ["-2.6844 1.5498 4.3704", "-2.6844 -1.5498 -4.3704", "0.0000 -3.0997 4.3704"], "supercell_matrix": [[-1, 1, -1], [-1, 1, 3], [3, 1, -1]], "nearest_image_Å": 13.1, "means_over_directions_in_r²SCAN": {"optical_permittivity": 4.42, "static_permittivity": 27.1, "mean_longitudinal_optical_phonon_meV": 78}, "masses_of_one_band_and_valley_in_HSE06": {"electron": {"density_of_states": 0.57, "harmonic_mean": 0.56}, "hole": {"density_of_states": 2.6, "harmonic_mean": 1.6}}}, "notes_on_the_results": {"notes_with_values_in_HSE06_unless_they_name_another_method": ["In DD-r²SCAN and HISS the carrier changes its orbital on the defect between the minima. The curves keep to one orbital, so barriers beyond that change are less sure."]}, "run_times": ["HSE06 relaxation and search for lower electronic states in our DFT code, 3 runs (160 atoms): 31 to 35 s each on one H100.", "HSE06 in our DFT code: both charges' relaxations, the points of both curves, and the searches for lower electronic states (160 atoms): 226 s on one H100.", "HSE06 relaxation of the perfect supercell, and band edges in the primitive cell, in our DFT code (160 atoms): 13 s on one H100.", "HSE06 electron–phonon couplings with the band edges in our DFT code (160 atoms): 142 s on one H100.", "DD-r²SCAN in our DFT code: both charges' relaxations, the points of both curves, and the searches for lower electronic states (160 atoms): 281 s on one H100.", "DD-r²SCAN relaxation of the perfect supercell, and band edges in the primitive cell, in our DFT code (160 atoms): 14 s on one H100.", "HISS in our DFT code: both charges' relaxations, the points of both curves, and the searches for lower electronic states (160 atoms): 267 s on one H100.", "HISS relaxation of the perfect supercell, and band edges in the primitive cell, in our DFT code (160 atoms): 25 s on one H100.", "r²SCAN in our DFT code: both charges' relaxations, the points of both curves, and the searches for lower electronic states (160 atoms): 1,031 s on 32 vCPUs (AMD EPYC 9755).", "r²SCAN relaxation of the perfect supercell, and band edges in the primitive cell, in our DFT code (160 atoms): 40 s on 32 vCPUs (Intel Xeon)."]}